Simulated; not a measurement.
{"formula": "SrCuMnS3", "space_group": "P2_1/m", "property": "electric field gradients and quadrupole couplings", "method": {"name": "r²SCAN", "program": "dft", "known_error": "In our tests on 74 crystals, none a known magnet or with a U, 83 quadrupole couplings lay typically 10% from the measured ones, but small ones can be far off, and in four salts with nearly degenerate d orbitals Fe's Mössbauer splittings were mostly 1.6 to 3 times too large."}, "notes": ["The gradients are for atoms at rest. Vzz is the tensor's principal value of largest size. A coupling is the size of eQVzz/h, for the isotope's tabulated quadrupole moment Q (Stone, IAEA, INDC(NDS)-0833, 2021). A site's number counts its element's sites in the structure's order.", "The gradients are those of the magnetic state, whose order, uneven filling of the orbitals or slight distortion can give a site a gradient or an asymmetry that the structure's symmetry forbids. Where it makes a site's atoms differ, the largest is given. An NQR line leaves out the hyperfine field of that order, which would split it.", "The remaining notes are on the crystal's structure and ground state.", "Without a U, r²SCAN can turn an insulating sulfide or selenide with moments into a metal, as r²SCAN did GaV₄S₈ in our tests, though most such metals had no gap in HSE06 either.", "r²SCAN can give a metal moments that are too large, or that the real one lacks, and can choose the wrong order."], "caution": "Some of these results are doubtful; see the notes after them.", "values": {"sites": {"Sr": {"Vzz_1e21_V_per_m2": 1.75, "asymmetry": 0.9, "isotope": "87Sr", "quadrupole_coupling_size_MHz": 12.9, "highest_NQR_line_MHz": 2.0}, "Cu": {"Vzz_1e21_V_per_m2": 1.63, "asymmetry": 0.72, "Vzz_axis": "towards a neighbouring S", "isotope": "63Cu", "quadrupole_coupling_size_MHz": 8.69, "highest_NQR_line_MHz": 4.7}, "Mn": {"Vzz_1e21_V_per_m2": 1.64, "asymmetry": 0.31, "isotope": "55Mn", "quadrupole_coupling_size_MHz": 13.1, "highest_NQR_line_MHz": 3.86}, "S1": {"Vzz_1e21_V_per_m2": -2.39, "asymmetry": 0.1, "isotope": "33S", "quadrupole_coupling_size_MHz": 4.0, "highest_NQR_line_MHz": 2.0}, "S2": {"Vzz_1e21_V_per_m2": 3.79, "asymmetry": 0.93, "isotope": "33S", "quadrupole_coupling_size_MHz": 6.36, "highest_NQR_line_MHz": 3.61}, "S3": {"Vzz_1e21_V_per_m2": 2.03, "asymmetry": 0.07, "isotope": "33S", "quadrupole_coupling_size_MHz": 3.4, "highest_NQR_line_MHz": 1.7}}}, "structure": {"cell": {"a": 7.751, "b": 3.832, "c": 8.38, "beta": 107.5}, "sites": [["Sr", "2e", 0.2048, 0.25, 0.2433], ["Cu", "2e", 0.0861, 0.25, 0.5918], ["Mn", "2e", 0.6736, 0.25, 0.1499], ["S", "2e", 0.1076, 0.25, 0.8675], ["S", "2e", 0.5485, 0.25, 0.8556], ["S", "2e", 0.7628, 0.25, 0.4532]], "relaxed_in": "r²SCAN", "starting_structure": "a calculated one from the Alexandria database"}, "ground_state": {"method": "r²SCAN", "program": "dft", "energy_above_hull_meV_per_atom": 63, "magnetic_order": "antiferromagnetic"}, "notes_on_the_results": {"notes": ["By Löwdin's projections, Cu's d orbitals hold 9.74 electrons, and dxy + dx²−y² − (dxz + dyz)/2 − dz² is 0.00, with z along the axis of Vzz. These counts move charge from anions to cations, so they compare only between sites with like neighbours, and to about 0.03 electron. A positive imbalance makes Vzz more positive, but uneven p orbitals, which aren't counted, often outweigh it.", "At Sr, Mn, S1, S2 and S3, a coarser mesh of k-points may change the gradient by up to a quarter, or by 0.04 × 10²¹ V/m² where it is small.", "Where the asymmetry is near 1, Vzz's sign and axis say little."]}, "run_times": {"this_property": ["r²SCAN single point with electric field gradients, 2 runs (12 atoms, spin-polarised): 1.7 min (378 k-points) and 3.0 min (792 k-points) on 16 vCPUs (AMD EPYC).", "r²SCAN single point (12 atoms, 378 k-points, spin-polarised): 1.9 min on 16 vCPUs (AMD EPYC).", "Together these used 1.7 vCPU-hours."]}}